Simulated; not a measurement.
{"fragment": "Hf(HN(CH3)2)Cp(NH)", "formula": "HfC7H13N2", "abbreviations": {"Cp": "cyclopentadienyl, C5H5"}, "face": "HfN(100)", "about": "Part of a network of reactions for the thermal atomic layer deposition of HfN on itself. The slab was cut from the crystal at rev-vdW-DF2's lattice (a = 4.529 Å), and is 6.9 Å thick, with its lowest 50% of atoms held and Hf and N outermost. In rev-vdW-DF2 it had the lowest surface energy of 6 endings with the film's own formula, of 6 low-index faces that aren't polar, each in its smallest cell. In rev-vdW-DF2's tests of this slab with Cl, CO and an adatom, a finer k-mesh than the energies' moved an energy of adsorption by up to 0.02 eV (1.1%), a wider cell (where the site was the same) by 0.01 eV (0.6%), and more held layers by 0.07 eV (3.0%), where the percentages are of those energies' mean size. Its low work function can bring the program's warning of density in the vacuum, but 7.5 Å more vacuum moved the energies of NH₃, NH₂ and Br by at most 0.001 eV (0.1% of their binding). Vibrations are taken on a rigid slab, so by the reduced mass the stretch of a bond to one of its N, other than H's, can be a quarter or more too low.", "method": "Plane-wave PAW DFT. rev-vdW-DF2 made the structures and vibrations, from starts that learned potentials proposed, and r²SCAN+rVV10, optB88-vdW and RPBE are single points on those structures. optB88-vdW is close kin to rev-vdW-DF2, so their agreement shows little, and RPBE has no dispersion, so it binds large fragments too weakly. A star marks what is adsorbed. Each fragment is alone in its cell on a clean face, where a film that grows is crowded and rough. Energies are electronic, with no zero-point energy unless they say so. The slab is Hf60N60, with its lowest 60 atoms held, in a cell of 1.54 nm² by 25 Å, with a dipole correction. Its k-mesh is 2×2 shifted for structures and 3×3 shifted for energies, which are extrapolated from a Gaussian smearing of 0.2 eV. Each energy had a search for lower electronic states. rev-vdW-DF2's also tested for a magnet, and the other methods have spin only where it found one. Free molecules and solids were relaxed in rev-vdW-DF2 too, in cells and meshes of their own, and each method has one cutoff for them and the slab. Atoms count as bonded within 1.22 times the sum of their covalent radii plus 0.1 Å, and hollows of different stacking aren't told apart. Wavenumbers are with the slab held still, so by the reduced mass the stretch of a bond to one of its atoms is too low, by up to about half where that atom is much the lighter.", "search": "The learned potential PET-MAD relaxed 112 starts, which were made by docking it at random sites. It then tried 96 changes to the lowest. Another learned potential relaxed 144 more starts. DFT relaxed 4 of the proposed structures.", "known_errors": ["Against 9 binding energies of H, O and small molecules on Ru, Rh and Ir, derived from measurements, the mean absolute error was 0.33 eV (29% of the mean size) in rev-vdW-DF2, 0.49 (43%) in r²SCAN+rVV10, 0.33 (29%) in optB88-vdW and 0.29 (25%) in RPBE. In rev-vdW-DF2, all of them were too strong. RPBE's error is mostly that of NH₃ and two alkanes, which it binds too weakly or not at all. In rev-vdW-DF2, 7 differences between them of over 0.2 eV (0.61 on average) were 25% off, and 100% had the right sign. So rev-vdW-DF2 missed our pass mark (0.2 eV and 25%, with differences under 50% off and 85% right in sign). Trends between faces are barely tested. No measured case had a halogen, a precursor or a large ligand, or was on Mo or a compound.", "In all 26 whole reactions that were checked against tabulated enthalpies (of metal halides, carbonyls and RuO₄), all four methods put the way from the gaseous precursor to the film too far uphill, by a mean 1.6 to 1.9 eV a molecule (47% to 57% of the mean size). Their spread doesn't show this error, and how it's shared among the steps is unknown.", "A random 75 early fragments were searched again, about three times as hard and from another seed. In rev-vdW-DF2 that found a state over 0.1 eV lower (3% of a mean formation energy) in 6 of them, by at most 0.8 eV. The larger ones among them had had about 50 to 65 starts on PET-MAD, where later ones have 112."], "first_starts_that_became_something_else_on_PET-MAD": {"HfH(cyclo[CCHCHCHCH])(HN(CH3)2)(NH)*": 2, "HfCp(NH)* + HN(CH3)2*": 1}, "formation_energy_eV": {"reaction": "Hf(solid) + 7 CH4(g) + 2 NH3(g) → Hf(HN(CH3)2)Cp(NH)* + 10.5 H2(g)", "rev-vdW-DF2": 4.35, "r²SCAN+rVV10": 4.88, "optB88-vdW": 4.01, "RPBE": 7.26, "range": "3.25 eV, 63% of their mean size (0.87 eV without RPBE)", "signs": "agree"}, "in_rev-vdW-DF2": {"bonded": "Hf to 4 Hf and 1 N; C to 1 Hf; N to 1 Hf", "bonds_to_the_slab_Å": {"Hf1–N(s)": [2.25], "Hf1–Hf(s)": [3.1, 3.31, 3.31, 3.37], "C16–Hf(s)": [2.77], "N22–Hf(s)": [2.11]}, "own_bonds_Å": {"Hf1–N6": 2.38, "C2–N6": 1.48, "N6–C8": 1.48, "Hf1–C12": 2.57, "Hf1–C14": 2.5, "C12–C14": 1.41, "Hf1–C16": 2.45, "C14–C16": 1.43, "Hf1–C18": 2.52, "C16–C18": 1.44, "Hf1–C20": 2.57, "C12–C20": 1.43, "C18–C20": 1.41, "Hf1–N22": 2.01}, "bader_charge_e": -0.12, "bader_charges_e": {"Hf1": 1.75, "C2": 0.29, "N6": -1.05, "C8": 0.3, "C12": -0.14, "C14": -0.12, "C16": -0.31, "C18": -0.17, "C20": -0.14, "N22": -1.42}, "work_function_eV": {"clean": 2.87, "with_it": 2.4}, "d_band_centre_of_the_bonded_atoms_when_clean_eV": 1.44, "largest_move_of_a_slab_atom_Å": 0.23, "wavenumbers_cm-1": "42 55 63 71 80 88 101 112 152 185 191 213 225 239 245 263 282 312 422 471 524 586 590 594 659 734 757 793 816 829 850 864 894 945 957 992 993 1034 1041 1049 1101 1105 1184 1216 1223 1319 1360 1371 1389 1401 1404 1418 1431 1440 1450 1454 2905 2926 2933 2985 3002 3021 3040 3088 3120 3130 3136 3147 3394", "poses_and_their_eV_above_it_on_the_structures_mesh": [["Hf to 4 Hf and 1 N; C to 1 Hf; N to 1 Hf", 0.0], ["Hf to 4 Hf and 1 N; C to 1 Hf; N to 1 Hf", 0.05]], "structure_Å": "Hf1 0.00 0.00 2.29; C2 -3.01 -0.06 3.77; H3 -2.74 -0.79 4.54; H4 -3.25 -0.59 2.84; H5 -3.89 0.51 4.11; N6 -1.86 0.84 3.53; H7 -2.14 1.49 2.77; C8 -1.54 1.65 4.72; H9 -1.21 1.00 5.53; H10 -2.43 2.21 5.06; H11 -0.74 2.36 4.46; C12 1.07 -0.54 4.56; H13 1.02 0.17 5.38; C14 2.07 -0.58 3.56; H15 2.92 0.09 3.47; C16 1.77 -1.65 2.66; H17 2.53 -2.14 2.02; C18 0.58 -2.30 3.15; H19 0.13 -3.19 2.72; C20 0.15 -1.60 4.29; H21 -0.74 -1.83 4.88; N22 0.92 1.78 2.18; H23 1.56 2.21 2.86; Hf(s) -2.06 1.08 -0.08; Hf(s) 1.09 1.90 0.08; Hf(s) -1.27 -2.05 -0.06; Hf(s) 1.91 -1.30 -0.09; N(s) -0.04 -0.08 0.04"}, "run_times": ["a search for a fragment's poses with the learned potential PET-MAD (143 atoms): 1,080 s on 16 vCPUs (AMD EPYC).", "relaxations with a learned potential, and not DFT (143 atoms): 28 s on one shared H100.", "rev-vdW-DF2 relaxation of a slab, 5 runs (120 to 143 atoms): 125 to 2,062 s each on 16 vCPUs (AMD EPYC, Intel Xeon).", "a run of the DFT code that needed more memory, 2 runs (120 to 143 atoms): 267 to 1,107 s each on 16 vCPUs (AMD EPYC, Intel Xeon).", "rev-vdW-DF2 single point on a slab, with a search for lower electronic states, 2 runs (120 to 143 atoms): 744 to 928 s each on 32 vCPUs (AMD EPYC).", "r²SCAN+rVV10 single point on a slab, with a search for lower electronic states, 2 runs (120 to 143 atoms): 614 to 899 s each on 16 vCPUs (AMD EPYC, Intel Xeon).", "optB88-vdW single point on a slab, with a search for lower electronic states, 2 runs (120 to 143 atoms): 219 to 297 s each on 16 vCPUs (AMD EPYC).", "RPBE single point on a slab, with a search for lower electronic states, 2 runs (120 to 143 atoms): 162 to 272 s each on 16 vCPUs (AMD EPYC).", "rev-vdW-DF2 single point on a slab, with a search for lower electronic states (120 atoms): 70 s on 16 vCPUs (AMD EPYC).", "rev-vdW-DF2 force constants of an adsorbate by finite differences in the DFT code, 4 runs (143 atoms): 1,668 to 2,888 s each on 16 vCPUs (AMD EPYC, Intel Xeon)."]}